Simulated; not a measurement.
{"formula": "Ag2SO4", "space_group": "Fddd", "property": "relaxed structure and ground state", "method": {"name": "r²SCANh", "program": "dft", "in_general": "The crystal is relaxed with density functional theory in a plane-wave PAW code, using r²SCANh, a hybrid of r²SCAN with a tenth of exact exchange, with spin. DFT starts from a learned potential's guess (PET-MAD or PET-OMat) where that lies near the starting structure, and from the starting structure too where the guess goes far. A few collinear magnetic orders are tried wherever a moment survives, and the relaxation keeps the starting symmetry unless such an order lowers it. All this is at 0 K, for perfectly ordered crystals, without zero-point energy, spin–orbit coupling, a Hubbard U or long-range dispersion forces. Here r²SCAN relaxes each crystal first and searches its magnetic orders. r²SCANh then relaxes it again on a coarser k-mesh, and its energy is corrected to the usual mesh by the change that r²SCAN shows between the two. That leaves an error of about 2 meV per atom in an insulator, and up to 20 in a metal. Where both functionals give a crystal no moments and a gap of over 0.15 eV, and r²SCAN shows that the coarser mesh displaces its structure, that is corrected in the same way."}, "values": {"volume_Å3_per_atom": 13.65, "density_g_per_cm3": 5.42, "formation_energy_eV_per_atom": -1.018, "band_gap_eV": 2.69, "least_direct_gap_eV": 2.92, "magnetic_order": "none"}, "structure": {"origin_choice": 2, "cell": {"a": 5.638, "b": 10.806, "c": 12.545}, "sites": [["Ag", "16f", 0.125, 0.4297, 0.125], ["S", "8a", 0.125, 0.125, 0.125], ["O", "32h", 0.0245, 0.2948, 0.4431]], "relaxed_in": "r²SCANh", "starting_structure": "a measured one from the Crystallography Open Database", "before_relaxation": {"space_group": "Fddd", "origin_choice": 2, "cell": {"a": 5.796, "b": 10.224, "c": 12.667}, "sites": [["Ag", "16f", 0.125, 0.4437, 0.125], ["S", "8a", 0.125, 0.125, 0.125], ["O", "32h", 0.0192, 0.2888, 0.4429]]}}, "measured": ["Measured at an unlisted temperature: a = 5.796 Å, b = 10.224 Å and c = 12.667 Å (Brese et al., Journal of Solid State Chemistry, 1990; COD 1509700). The relaxed volume is 1.8% larger. In the measured cell, the relaxed fractional coordinates put every atom within 0.15 Å of its measured place."], "notes_on_the_results": {"notes": ["Relaxed Ag₂SO₄: space group Fddd, 14 atoms in the primitive cell, 13.65 Å³ per atom, 5.42 g/cm³", "Neighbours: Ag has 6 O (2 at 2.37, 2 at 2.49 and 2 at 2.71 Å) and 2 Ag at 3.06 Å. S has 4 O at 1.48 Å. O has 1 S at 1.48 Å and 3 Ag (1 at 2.37, 1 at 2.49 and 1 at 2.71 Å).", "Formation energy: −1.018 eV per atom, from fcc Ag (space group Fm-3m), orthorhombic S₈ (space group Fddd) and O₂ molecules.", "Magnetism: no moments.", "r²SCAN had relaxed the crystal to 13.68 Å³ per atom.", "Band gap (r²SCANh): 2.69 eV, indirect, from a point near k = (0, 0, 0.83) to Γ. The least direct gap is 2.92 eV, at Γ. On this structure r²SCAN's gap is 1.75 eV, and its least direct gap is 1.97 eV. Here k is in the reciprocal axes of the conventional cell."]}, "run_times": {"this_calculation": ["r²SCAN single point, 4 runs (14 atoms): from 7 s (4×4×4 k-mesh, spin-polarised) to 17 s (240 k-points) on 4 vCPUs, summing to 41 s.", "r²SCAN relaxation, 2 runs (14 atoms, 4×4×4 k-mesh): 5 s (2 steps) and 25 s (8 steps) on 4 vCPUs (AMD EPYC).", "r²SCANh relaxation (14 atoms, 45 k-points, 5 steps): 27 s on 16 vCPUs (AMD EPYC).", "r²SCAN single point with band energies, 3 runs (14 atoms, 4×4×4 k-mesh): from 8 s (bands at 8 k-points) to 15 s (bands at 57 k-points) on 4 vCPUs (Intel Xeon), summing to 35 s.", "r²SCANh single point with band energies (14 atoms, 4×4×4 k-mesh, bands at 1 k-point): 25 s on 16 vCPUs (AMD EPYC).", "Together these used 21 vCPU-minutes."]}}